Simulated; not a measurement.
{"formula": "Ag3Zn3Al", "space_group": "P6_3/m", "property": "optical response and colour of a metal", "method": {"name": "r²SCAN", "program": "dft", "known_error": "In our tests on 21 metals, its reflectance near 633 nm missed the measured one by 4 percentage points in the median, but by 19 to 28 in copper, TiN and AuAl₂, and in an earlier test by 38 in VN."}, "notes": ["The spectrum is that of independent particles, without local fields or spin–orbit coupling. The free electrons' damping isn't calculated, but taken as 0.1 eV. The transitions between bands are smeared by 0.1 eV, and their lifetimes, which would smooth peaks and dips, are left out.", "A reflectance is a flat surface's at normal incidence, and the colour is that of its mirror reflection in daylight. They and ε are means over polarisations. The film is free-standing and has that mean ε, and the sunlight is AM1.5G. The sphere is far smaller than the wavelength, and a value for a range is a mean over photon energy. The dip is the lowest clear local minimum from 390 to 750 nm, and its place is only rough.", "r²SCAN puts the filled d bands of Ag too high, so any transitions from them begin too low, in a true metal by some tenths of an eV.", "The lowest plasmon is taken as the first energy at which ε₁ rises through zero with an ε₂ under 2, or under 5 if that zero is sharp. The strongest peak of energy loss can lie far higher. Over 8 eV ε₁ often grazes zero, so the plasmon can be many eV wide, and another zero could have counted. Its energy hasn't been tested against measurement."], "structure": {"cell": {"a": 7.486, "c": 4.477}, "sites": [["Ag", "6h", 0.4635, 0.0945, 0.25], ["Zn", "6h", 0.0476, 0.8156, 0.25], ["Al", "2c", "1/3", "2/3", 0.25]], "relaxed_in": "r²SCAN", "starting_structure": "a calculated one from the Alexandria database"}, "values": {"unscreened_plasma_energy_of_free_electrons_eV": 7.77, "least_unscreened_plasma_energy_over_polarisations_eV": 7.51, "polarisation_of_plasmon_and_onset": "none, as they are those of the mean ε", "lowest_plasmon_eV": 11.71, "interband_onset_eV": null, "reflectance_percent": {"450 nm": 65, "550 nm": 59, "633 nm": 51, "650 nm": 50}, "permittivity_at_633_nm": {"ε1": -0.96, "ε2": 16}, "dip_in_reflectance": {"wavelength_nm": 650, "reflectance_percent": 50}, "interband_ε2": {"0.5 eV": 69, "0.75 eV": 21, "1 eV": 11, "1.25 eV": 7.7, "1.5 eV": 7.0, "2 eV": 17, "3 eV": 16, "5 eV": 3.0}, "plasmonic_quality_−ε1/ε2_at_633_nm": 0.06, "colour_CIELAB": {"L*": 81, "a*": -2, "b*": -6, "C*": 7}, "sunlight_absorbed_by_an_opaque_piece_percent": 25, "daylight_through_a_10_nm_film_percent": 21, "width_of_hyperbolic_range_eV": 0.0, "absorption_of_a_small_sphere_in_water_um2_per_um3": {"400 to 700 nm": 13, "700 to 1350 nm": 3.6}, "mean_interband_ε2_from_800_to_2500_nm": 17}, "ground_state": {"method": "r²SCAN", "program": "dft", "energy_above_hull_meV_per_atom": 14, "magnetic_order": "none"}, "notes_on_the_results": {"notes": ["The free electrons' plasma energy is 7.77 eV (7.5 across c and 8.3 along c). With the transitions between bands, the lowest plasmon lies at 11.71 eV, where the mean ε₁ rises through zero and ε₂, with the free electrons' part, is 1.4.", "Up to 8 eV, the mean ε₂ of the transitions between bands has a local peak of 22 at 2.4 eV. It is already over 1 at 0.3 eV, the lowest energy that is looked at, so no onset is given. A clear window, in which it stays under 1 just above the plasmon, is looked for only where the plasmon lies under 5 eV.", "At 633 nm, depending on the polarisation, it reflects 50% across c and 54% along c, a contrast of 5 points by the unrounded values.", "Between 0.5 and 5 eV, a small sphere of it in water absorbs with its most prominent peak at 1.81 eV, where its cross-section for each volume is 19 μm² per μm³ and ε is −5.3 + 8.8i for the polarisation that absorbs most. By 5 eV that cross-section has risen further, to 176. The sphere's plasmon needs ε₁ near −3.5 and a small ε₂."]}, "run_times": {"this_property": ["r²SCAN single point with independent-particle optics (14 atoms, 360 k-points, 164 bands, k·p interpolation between the k-points): 1.8 min on 4 vCPUs (AMD EPYC)."]}}